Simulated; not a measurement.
{"formula": "ScGaTeO6", "space_group": "P-31c", "property": "large polarons", "method": {"name": "r²SCAN, by Fröhlich's model and Feynman's solution of it, from the band masses, the Born charges and the vibrations at Γ", "program": "dft", "known_error": "In our tests on six simple semiconductors and halides, the electrons' coupling lay within 20% of the value that follows from measurements in five (listed by Devreese, arXiv:cond-mat/0004497) and was half of it in CuCl (whose measured phonon we took from memory), and holes, edges of d or f bands and compounds of Pb, Bi or Po weren't tested."}, "notes": ["Spin–orbit coupling is left out. Where an edge is made of the levels of Te, other than s levels, it can change that carrier's mass severalfold, and the other values change with the mass.", "Masses are in electron masses, at the polar phonons' energy from each band edge, and α is the Fröhlich coupling. The model leaves out short-range forces, which can trap a carrier whatever its α.", "Here k is in the reciprocal vectors of the cell that is given.", "The remaining notes are on the crystal's structure and ground state.", "The gap in r²SCAN is typically 20 to 30% too narrow, by our tests."], "values": {"electron_frohlich_coupling": 2.72, "electron_polaron_binding_meV": 221, "electron_polaron_mass_m_e": 2.4, "hole_frohlich_coupling": null, "hole_polaron_binding_meV": null, "hole_polaron_mass_m_e": null, "mean_longitudinal_polar_phonon_meV": 78}, "structure": {"cell": {"a": 5.038, "c": 9.15}, "sites": [["Sc", "2b", 0, 0, 0], ["Ga", "2c", "1/3", "2/3", 0.25], ["Te", "2d", "2/3", "1/3", 0.25], ["O", "12i", 0.0082, 0.3543, 0.6342]], "relaxed_in": "r²SCAN", "starting_structure": "a calculated one from the Alexandria database"}, "ground_state": {"method": "r²SCAN", "program": "dft", "energy_above_hull_meV_per_atom": 23, "magnetic_order": "none"}, "notes_on_the_results": {"notes": ["ε∞ is 4.00 and ε₀ is 14.4, and 1/ε∞ − 1/ε₀, as a mean over directions, is 0.180. The longitudinal polar modes that screen most lie between 45 and 94 meV.", "Electrons, at M: the conductivity mass is 1.3, and α uses ⟨√m⟩² = 1.3. Summed over the polar modes, α is 2.72, and with a mean phonon of 78 meV the length √(ħ/2mω) is 6.2 Å. The polaron is bound by 221 meV, and its mass is 2.4. Another valley at Γ, 0.14 eV further from the gap, is left out.", "Holes, at a point near k = (0.19, 0.17, 0.05): the conductivity mass is 5.0, and α uses ⟨√m⟩² = 6.0. Summed over the polar modes, α is 5.87, and with a mean phonon of 78 meV the length √(ħ/2mω) is 2.9 Å. The polaron is bound by 511 meV, and its mass is 38. With the band's anisotropy, the coupling adds to the polaron's mass, to first order, as α = 6.74 would in a round band. By direction and band, the masses run from about 2.4 to 14 or more, so one mass stands for them only roughly. The polaron's binding and mass are unsure, since so strongly coupled a carrier may well trap itself and hop, which a large polaron's model doesn't describe. None of these numbers for the holes counts as a value, since in r²SCAN another valley at Γ, or a flat stretch of the band, lies within 0.05 eV of their edge, and the model leaves that out.", "Each band within 0.12 eV of an edge is calculated out to 0.4 Å⁻¹ from it, and interpolated smoothly between the calculated directions. The conductivity mass is from the carriers' mean squared speed in those bands, by Boltzmann's weights. Their kT is set to two fifths of the phonons' energy, so that a parabolic band's current would be carried at that energy.", "For the coupling and the range of masses, a band is taken as a parabola in each direction, which understates α and the polaron's mass where it flattens further out. Where it doesn't reach the phonons' energy, the parabola is fitted where it comes nearest to that, and is rough. In the coupling, a split-off band counts by its Boltzmann factor at 300 K, or is left out if it's over 0.04 eV away and flat in some direction. A polaron's mass is the conductivity mass times the factor that Feynman's whole solution gives for the ellipsoid that best fits its band."]}, "run_times": {"this_property": ["r²SCAN DFPT Γ-point phonons, permittivity and Born charges with their ground state (18 atoms, 48 k-points, further k-points of its own for the field's response): 25 s on 16 vCPUs (AMD EPYC).", "r²SCAN single point with band energies, 2 runs (18 atoms, 48 k-points): 11 s (bands at 98 k-points) and 26 s (bands at 393 k-points) on 16 vCPUs (AMD EPYC).", "r²SCAN single point with band energies, 2 runs (18 atoms, 48 k-points, bands at 3 k-points): 6 s each on 4 vCPUs (AMD EPYC).", "Together these used 17 vCPU-minutes."]}}